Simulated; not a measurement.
{"series": "Responses to fields and strains: AlN with n B on cation sites and n Y on cation sites, in a cell of 48 formula units, stress-free", "what_changes": "the number n", "about": "These values are gathered from the members' own records, and the series may have further members that aren't given here. A pair of members is compared in the methods that have both. The methods disagree on it if two put it in opposite orders, each by more than any stated margin, and it's otherwise too close to tell if one is within that margin. Signs are counted likewise. A percentage is null where the mean size is within the margin. Agreement between methods doesn't show that they're right.", "quantities": [{"quantity": "the wurtzite phase's static permittivity along c", "methods_and_checks": ["DFT, for one domain at 0 K, from structures that the learned potential PET-MAD proposed. Each functional has its own relaxations. Against measurements, the static permittivity of stress-free cells in r²SCAN+rVV10 had errors of −35 to +15% (9 values) in AlN and its alloys."], "members": [{"member": "n = 0 (Al48N48)", "r²SCAN+rVV10": 9.15, "r²SCAN": 9.17, "PBEsol": 9.79, "LDA": 9.53, "HSE06": 9.15}, {"member": "n = 2 (Al44B2Y2N48)", "r²SCAN+rVV10": 9.74, "r²SCAN": 9.78, "PBEsol": 10.39, "LDA": 10.11, "HSE06": 9.7}, {"member": "n = 4 (Al40B4Y4N48)", "r²SCAN+rVV10": 10.7, "r²SCAN": 10.71, "PBEsol": 11.6, "LDA": 11.22, "HSE06": 10.57}, {"member": "n = 6 (Al36B6Y6N48)", "r²SCAN+rVV10": 11.23, "r²SCAN": 11.22, "PBEsol": 12.44, "LDA": 11.88, "HSE06": 11.12}, {"member": "n = 8 (Al32B8Y8N48)", "r²SCAN+rVV10": 13.03, "r²SCAN": 13.17, "PBEsol": 14.15, "LDA": 13.79, "HSE06": 12.86}], "agreement": {"margin": 0.05, "all methods": {"on_each_member's_sign": {"agree": 5, "disagree": 0}, "on_each_pair's_order": {"agree": 10, "disagree": 0}}, "r²SCAN against r²SCAN+rVV10": {"on_each_member's_sign": {"agree": 5, "disagree": 0}, "on_each_pair's_order": {"agree": 10, "disagree": 0}, "mean_difference": 0.04, "mean_absolute_difference_as_percent_of_the_mean_size": 0.4, "mean_absolute_difference_in_changes_between_members_as_percent_of_their_mean_size": 3.6}, "PBEsol against r²SCAN+rVV10": {"on_each_member's_sign": {"agree": 5, "disagree": 0}, "on_each_pair's_order": {"agree": 10, "disagree": 0}, "mean_difference": 0.904, "mean_absolute_difference_as_percent_of_the_mean_size": 8.4, "mean_absolute_difference_in_changes_between_members_as_percent_of_their_mean_size": 17.4}, "LDA against r²SCAN+rVV10": {"on_each_member's_sign": {"agree": 5, "disagree": 0}, "on_each_pair's_order": {"agree": 10, "disagree": 0}, "mean_difference": 0.536, "mean_absolute_difference_as_percent_of_the_mean_size": 5.0, "mean_absolute_difference_in_changes_between_members_as_percent_of_their_mean_size": 11.4}, "HSE06 against r²SCAN+rVV10": {"on_each_member's_sign": {"agree": 5, "disagree": 0}, "on_each_pair's_order": {"agree": 10, "disagree": 0}, "mean_difference": -0.09, "mean_absolute_difference_as_percent_of_the_mean_size": 0.8, "mean_absolute_difference_in_changes_between_members_as_percent_of_their_mean_size": 4.6}}}, {"quantity": "the wurtzite phase's e33, in C/m²", "methods_and_checks": ["DFT, for one domain at 0 K, from structures that the learned potential PET-MAD proposed. Each functional has its own relaxations. Against measurements, the constants e of stress-free cells in r²SCAN+rVV10 had errors of −13 to +24% (14 values) in AlN and its alloys."], "members": [{"member": "n = 0 (Al48N48)", "r²SCAN+rVV10": 1.51, "r²SCAN": 1.46, "PBEsol": 1.59, "LDA": 1.64, "HSE06": 1.53}, {"member": "n = 2 (Al44B2Y2N48)", "r²SCAN+rVV10": 1.54, "r²SCAN": 1.5, "PBEsol": 1.62, "LDA": 1.69, "HSE06": 1.57}, {"member": "n = 4 (Al40B4Y4N48)", "r²SCAN+rVV10": 1.72, "r²SCAN": 1.67, "PBEsol": 1.84, "LDA": 1.81, "HSE06": 1.75}, {"member": "n = 6 (Al36B6Y6N48)", "r²SCAN+rVV10": 1.63, "r²SCAN": 1.61, "PBEsol": 1.4, "LDA": 2.02, "HSE06": 1.66}, {"member": "n = 8 (Al32B8Y8N48)", "r²SCAN+rVV10": 1.82, "r²SCAN": 1.75, "PBEsol": 1.98, "LDA": 2.03, "HSE06": 1.86}], "agreement": {"margin": 0.015, "all methods": {"on_each_member's_sign": {"agree": 5, "disagree": 0}, "on_each_pair's_order": {"agree": 6, "disagree": 3, "too_close_to_tell": 1}}, "r²SCAN against r²SCAN+rVV10": {"on_each_member's_sign": {"agree": 5, "disagree": 0}, "on_each_pair's_order": {"agree": 10, "disagree": 0}, "mean_difference": -0.046, "mean_absolute_difference_as_percent_of_the_mean_size": 2.8, "mean_absolute_difference_in_changes_between_members_as_percent_of_their_mean_size": 13.8}, "PBEsol against r²SCAN+rVV10": {"on_each_member's_sign": {"agree": 5, "disagree": 0}, "on_each_pair's_order": {"agree": 8, "disagree": 2}, "mean_difference": 0.042, "mean_absolute_difference_as_percent_of_the_mean_size": 8.2, "mean_absolute_difference_in_changes_between_members_as_percent_of_their_mean_size": 102.5}, "LDA against r²SCAN+rVV10": {"on_each_member's_sign": {"agree": 5, "disagree": 0}, "on_each_pair's_order": {"agree": 8, "disagree": 1, "too_close_to_tell": 1}, "mean_difference": 0.194, "mean_absolute_difference_as_percent_of_the_mean_size": 11.8, "mean_absolute_difference_in_changes_between_members_as_percent_of_their_mean_size": 85.0}, "HSE06 against r²SCAN+rVV10": {"on_each_member's_sign": {"agree": 5, "disagree": 0}, "on_each_pair's_order": {"agree": 10, "disagree": 0}, "mean_difference": 0.03, "mean_absolute_difference_as_percent_of_the_mean_size": 1.8, "mean_absolute_difference_in_changes_between_members_as_percent_of_their_mean_size": 5.0}}}, {"quantity": "the wurtzite phase's d33 with its plane clamped, in pm/V", "methods_and_checks": ["DFT, for one domain at 0 K, from structures that the learned potential PET-MAD proposed. Each functional has its own relaxations. Against measurements, the constants d of stress-free cells in r²SCAN+rVV10 had errors of −22 to +28% (9 values) in AlN and its alloys."], "members": [{"member": "n = 0 (Al48N48)", "r²SCAN+rVV10": 3.92, "r²SCAN": 3.81, "PBEsol": 4.48, "LDA": 4.43, "HSE06": 4.02}, {"member": "n = 2 (Al44B2Y2N48)", "r²SCAN+rVV10": 4.21, "r²SCAN": 4.1, "PBEsol": 4.8, "LDA": 4.77, "HSE06": 4.32}, {"member": "n = 4 (Al40B4Y4N48)", "r²SCAN+rVV10": 5.24, "r²SCAN": 5.11, "PBEsol": 6.04, "LDA": 5.55, "HSE06": 5.39}, {"member": "n = 6 (Al36B6Y6N48)", "r²SCAN+rVV10": 5.9, "r²SCAN": 5.77, "PBEsol": 6.38, "LDA": 7.29, "HSE06": 6.04}, {"member": "n = 8 (Al32B8Y8N48)", "r²SCAN+rVV10": 6.33, "r²SCAN": 6.2, "PBEsol": 7.38, "LDA": 7.17, "HSE06": 6.55}], "agreement": {"margin": 0.05, "all methods": {"on_each_member's_sign": {"agree": 5, "disagree": 0}, "on_each_pair's_order": {"agree": 9, "disagree": 1}}, "r²SCAN against r²SCAN+rVV10": {"on_each_member's_sign": {"agree": 5, "disagree": 0}, "on_each_pair's_order": {"agree": 10, "disagree": 0}, "mean_difference": -0.122, "mean_absolute_difference_as_percent_of_the_mean_size": 2.4, "mean_absolute_difference_in_changes_between_members_as_percent_of_their_mean_size": 0.9}, "PBEsol against r²SCAN+rVV10": {"on_each_member's_sign": {"agree": 5, "disagree": 0}, "on_each_pair's_order": {"agree": 10, "disagree": 0}, "mean_difference": 0.696, "mean_absolute_difference_as_percent_of_the_mean_size": 13.6, "mean_absolute_difference_in_changes_between_members_as_percent_of_their_mean_size": 21.2}, "LDA against r²SCAN+rVV10": {"on_each_member's_sign": {"agree": 5, "disagree": 0}, "on_each_pair's_order": {"agree": 9, "disagree": 1}, "mean_difference": 0.722, "mean_absolute_difference_as_percent_of_the_mean_size": 14.1, "mean_absolute_difference_in_changes_between_members_as_percent_of_their_mean_size": 38.2}, "HSE06 against r²SCAN+rVV10": {"on_each_member's_sign": {"agree": 5, "disagree": 0}, "on_each_pair's_order": {"agree": 10, "disagree": 0}, "mean_difference": 0.144, "mean_absolute_difference_as_percent_of_the_mean_size": 2.8, "mean_absolute_difference_in_changes_between_members_as_percent_of_their_mean_size": 4.3}}}, {"quantity": "the wurtzite phase's thickness coupling kt², in %", "methods_and_checks": ["DFT, for one domain at 0 K, from structures that the learned potential PET-MAD proposed. Each functional has its own relaxations. Against measurements, the coupling of stress-free cells in r²SCAN+rVV10 had errors of −4 to +94% (7 values) in AlN and its alloys."], "members": [{"member": "n = 0 (Al48N48)", "r²SCAN+rVV10": 6.8, "r²SCAN": 6.4, "PBEsol": 7.6, "LDA": 7.9, "HSE06": 7.1}, {"member": "n = 2 (Al44B2Y2N48)", "r²SCAN+rVV10": 7.0, "r²SCAN": 6.6, "PBEsol": 7.8, "LDA": 8.2, "HSE06": 7.3}, {"member": "n = 4 (Al40B4Y4N48)", "r²SCAN+rVV10": 8.7, "r²SCAN": 8.2, "PBEsol": 9.7, "LDA": 9.2, "HSE06": 9.2}, {"member": "n = 6 (Al36B6Y6N48)", "r²SCAN+rVV10": 8.8, "r²SCAN": 8.6, "PBEsol": 7.5, "LDA": 12.3, "HSE06": 9.2}, {"member": "n = 8 (Al32B8Y8N48)", "r²SCAN+rVV10": 9.1, "r²SCAN": 8.5, "PBEsol": 10.4, "LDA": 10.7, "HSE06": 9.7}], "agreement": {"margin": 0.15, "all methods": {"on_each_member's_sign": {"agree": 5, "disagree": 0}, "on_each_pair's_order": {"agree": 6, "disagree": 3, "too_close_to_tell": 1}}, "r²SCAN against r²SCAN+rVV10": {"on_each_member's_sign": {"agree": 5, "disagree": 0}, "on_each_pair's_order": {"agree": 8, "disagree": 0, "too_close_to_tell": 2}, "mean_difference": -0.42, "mean_absolute_difference_as_percent_of_the_mean_size": 5.2, "mean_absolute_difference_in_changes_between_members_as_percent_of_their_mean_size": 14.1}, "PBEsol against r²SCAN+rVV10": {"on_each_member's_sign": {"agree": 5, "disagree": 0}, "on_each_pair's_order": {"agree": 7, "disagree": 1, "too_close_to_tell": 2}, "mean_difference": 0.52, "mean_absolute_difference_as_percent_of_the_mean_size": 12.9, "mean_absolute_difference_in_changes_between_members_as_percent_of_their_mean_size": 84.4}, "LDA against r²SCAN+rVV10": {"on_each_member's_sign": {"agree": 5, "disagree": 0}, "on_each_pair's_order": {"agree": 8, "disagree": 1, "too_close_to_tell": 1}, "mean_difference": 1.58, "mean_absolute_difference_as_percent_of_the_mean_size": 19.6, "mean_absolute_difference_in_changes_between_members_as_percent_of_their_mean_size": 101.6}, "HSE06 against r²SCAN+rVV10": {"on_each_member's_sign": {"agree": 5, "disagree": 0}, "on_each_pair's_order": {"agree": 9, "disagree": 0, "too_close_to_tell": 1}, "mean_difference": 0.42, "mean_absolute_difference_as_percent_of_the_mean_size": 5.2, "mean_absolute_difference_in_changes_between_members_as_percent_of_their_mean_size": 12.5}}}, {"quantity": "the wurtzite phase's C33, in GPa", "methods_and_checks": ["DFT, for one domain at 0 K, from structures that the learned potential PET-MAD proposed. Each functional has its own relaxations. Against measurements, the stiffness of stress-free cells in r²SCAN+rVV10 had errors of −16 to +14% (19 values) in AlN and its alloys."], "members": [{"member": "n = 0 (Al48N48)", "r²SCAN+rVV10": 384.0, "r²SCAN": 384.0, "PBEsol": 354.0, "LDA": 371.0, "HSE06": 381.0}, {"member": "n = 2 (Al44B2Y2N48)", "r²SCAN+rVV10": 366.0, "r²SCAN": 365.0, "PBEsol": 338.0, "LDA": 353.0, "HSE06": 363.0}, {"member": "n = 4 (Al40B4Y4N48)", "r²SCAN+rVV10": 328.0, "r²SCAN": 326.0, "PBEsol": 304.0, "LDA": 326.0, "HSE06": 325.0}, {"member": "n = 6 (Al36B6Y6N48)", "r²SCAN+rVV10": 277.0, "r²SCAN": 279.0, "PBEsol": 220.0, "LDA": 278.0, "HSE06": 275.0}, {"member": "n = 8 (Al32B8Y8N48)", "r²SCAN+rVV10": 287.0, "r²SCAN": 282.0, "PBEsol": 268.0, "LDA": 284.0, "HSE06": 283.0}], "agreement": {"margin": 1.5, "all methods": {"on_each_member's_sign": {"agree": 5, "disagree": 0}, "on_each_pair's_order": {"agree": 10, "disagree": 0}}, "r²SCAN against r²SCAN+rVV10": {"on_each_member's_sign": {"agree": 5, "disagree": 0}, "on_each_pair's_order": {"agree": 10, "disagree": 0}, "mean_difference": -1.2, "mean_absolute_difference_as_percent_of_the_mean_size": 0.6, "mean_absolute_difference_in_changes_between_members_as_percent_of_their_mean_size": 5.5}, "PBEsol against r²SCAN+rVV10": {"on_each_member's_sign": {"agree": 5, "disagree": 0}, "on_each_pair's_order": {"agree": 10, "disagree": 0}, "mean_difference": -31.6, "mean_absolute_difference_as_percent_of_the_mean_size": 9.6, "mean_absolute_difference_in_changes_between_members_as_percent_of_their_mean_size": 28.0}, "LDA against r²SCAN+rVV10": {"on_each_member's_sign": {"agree": 5, "disagree": 0}, "on_each_pair's_order": {"agree": 10, "disagree": 0}, "mean_difference": -6.0, "mean_absolute_difference_as_percent_of_the_mean_size": 1.9, "mean_absolute_difference_in_changes_between_members_as_percent_of_their_mean_size": 13.3}, "HSE06 against r²SCAN+rVV10": {"on_each_member's_sign": {"agree": 5, "disagree": 0}, "on_each_pair's_order": {"agree": 10, "disagree": 0}, "mean_difference": -3.0, "mean_absolute_difference_as_percent_of_the_mean_size": 0.9, "mean_absolute_difference_in_changes_between_members_as_percent_of_their_mean_size": 1.4}}}]}